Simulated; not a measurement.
{"material": "amorphous Nb₀.₆P₀.₄O₂.₅ on GaN", "family": "amorphous insulators on GaN and silicon carbide", "design": {"channel": "GaN", "host": "Nb", "guest": "P", "share": 0.4, "nitrogen": 0}, "what": "one cell of amorphous Nb₀.₆P₀.₄O₂.₅", "formula": "Nb18O75P12", "method": "Quenched from the melt with the learned potential PET-MAD, which also gave the vibrations, and relaxed with its cell in r²SCAN (our DFT code). The gap with vibrations is from one snapshot, so its difference from the gap at rest is noisy. A gap is at Γ. It passes over one filled level for every 20 anions, and up to as many empty ones that are spread over fewer than ten atoms. Our DFT code is version 0.2.0, and VASP is version 6.6.1, in our patched build r10. PET-MAD gives forces in two ways, as the gradient of its energy and by a quicker direct prediction, which needn't agree with it. This cell was quenched with the gradient, and the glasses in the method's own check against measurements with the direct forces. The optical permittivity is from r²SCAN in VASP.", "check_against_measurements": {"summary": "Barriers for holes were compared with 18 photoemission values from three groups, mostly of simple oxides on GaN. A change of insulator within one group's values was 0.63 eV off, against 1.03 eV for predicting no change, but among the metal oxides alone it was hardly better than predicting no change. Barriers for electrons failed the same check (1.6 eV off, no better than no change), and oxynitrides, the interface's own dipole and the other properties are unchecked.", "properties": {"barrier for holes": {"bar": "missed, with an error in a change of 0.63 eV, where 0.5 was allowed and predicting no change gives 1.03", "least_change_taken_as_resolved": "0.65 eV"}}, "failed": {"barrier for electrons": "an error in a change of 1.63 eV, against a bar of 0.50 and 1.60 for predicting no change"}}, "known_limit": "Against 12 measured cases on GaN and SiC, ten of this method's conduction edges were within about 0.8 eV, as often high as low. MgO's was about 3 eV too low, and that of an oxide of Al and Ti 1.5 eV too high. So a change in the barrier for electrons between insulators was no better than predicting none.", "caveats": ["By our own rule, a cell is partly crystallised if its cations' strongest Bragg peak is over half a perfect crystal's. Glassy ones have 0.15 to 0.4 of it, and some lie between.", "The hybrid's gaps of these glasses can miss those of real films by about 2 eV either way. Silica's is 9.9 eV against a measured 8.9 (Afanas'ev and Stesmans, 2000), and MgO's barriers on GaN are 2.3 eV for holes and 0.1 for electrons, against a measured 1.2 and 2.8 (Supardan and colleagues, 2019)."], "quench_ps": 13.8, "partly_crystallised": false, "density_g_cm3": 3.121, "optical_permittivity_zz": 3.138, "gap_ev": {"r2scan": 3.623, "hse06": 4.699, "dielectric_dependent_pbe0": 6.117, "dielectric_dependent_pbe0_with_vibrations": 5.807}, "cations": {"Nb": {"anions_around": 5.444, "median_bond_angstrom": 1.996}, "P": {"anions_around": 4.0, "median_bond_angstrom": 1.527}}, "largest_force_left_ev_angstrom": 0.019, "structure_from_learned_potential": {"lattice_angstrom": [[12.077, 0.0, 0.0], [0.0, 12.077, 0.0], [0.0, 0.0, 12.077]], "sites_fractional": [["Nb", 0.1778, 0.1138, 0.1519], ["O", 0.9358, 0.8656, 0.7206], ["O", 0.757, 0.3799, 0.8833], ["Nb", 0.0464, 0.2588, 0.3003], ["O", 0.52, 0.5361, 0.2965], ["O", 0.6379, 0.2912, 0.627], ["O", 0.9364, 0.0052, 0.5654], ["O", 0.7187, 0.4093, 0.4704], ["O", 0.3945, 0.3543, 0.3178], ["O", 0.3795, 0.6264, 0.138], ["O", 0.52, 0.2053, 0.8003], ["O", 0.363, 0.8096, 0.2812], ["O", 0.9754, 0.6614, 0.2419], ["O", 0.7648, 0.8886, 0.5894], ["P", 0.8901, 0.8921, 0.6038], ["Nb", 0.3788, 0.4998, 0.2345], ["O", 0.6498, 0.2922, 0.0322], ["O", 0.5934, 0.7084, 0.166], ["Nb", 0.7099, 0.7812, 0.2745], ["P", 0.1117, 0.557, 0.6876], ["O", 0.6949, 0.4997, 0.0434], ["Nb", 0.4846, 0.2919, 0.677], ["P", 0.3674, 0.0936, 0.5179], ["O", 0.3775, 0.5008, 0.9314], ["O", 0.104, 0.8227, 0.3723], ["O", 0.6915, 0.3998, 0.2439], ["O", 0.1171, 0.6209, 0.3939], ["P", 0.0622, 0.5225, 0.4523], ["O", 0.1231, 0.9701, 0.6765], ["O", 0.2142, 0.5375, 0.7561], ["O", 0.1109, 0.8466, 0.8937], ["O", 0.5278, 0.068, 0.2457], ["Nb", 0.3725, 0.7573, 0.6257], ["Nb", 0.1522, 0.8188, 0.0617], ["O", 0.3363, 0.354, 0.7177], ["O", 0.6605, 0.081, 0.9332], ["O", 0.6429, 0.0256, 0.4123], ["O", 0.0339, 0.3839, 0.1388], ["O", 0.4265, 0.3062, 0.9698], ["P", 0.6511, 0.0435, 0.2882], ["Nb", 0.7407, 0.2957, 0.3427], ["O", 0.9711, 0.4324, 0.9351], ["Nb", 0.6051, 0.9374, 0.5485], ["P", 0.9516, 0.4285, 0.0601], ["P", 0.7439, 0.328, 0.5659], ["O", 0.3034, 0.4166, 0.1082], ["O", 0.0497, 0.1711, 0.4277], ["Nb", 0.562, 0.1807, 0.9494], ["O", 0.2997, 0.8132, 0.0249], ["O", 0.5718, 0.2583, 0.3778], ["P", 0.7303, 0.3853, 0.0068], ["P", 0.4471, 0.0282, 0.1495], ["Nb", 0.9816, 0.7339, 0.391], ["P", 0.9273, 0.6745, 0.1255], ["O", 0.8206, 0.3779, 0.6552], ["O", 0.8546, 0.808, 0.3367], ["O", 0.265, 0.809, 0.7226], ["O", 0.2996, 0.7513, 0.4952], ["O", 0.4968, 0.4535, 0.1023], ["O", 0.3856, 0.1764, 0.416], ["O", 0.0674, 0.1969, 0.6576], ["O", 0.0805, 0.6791, 0.6878], ["O", 0.0217, 0.1447, 0.2005], ["O", 0.1911, 0.1683, 0.0236], ["O", 0.303, 0.5824, 0.3362], ["O", 0.4625, 0.1097, 0.0536], ["O", 0.7907, 0.2298, 0.5011], ["O", 0.7358, 0.6153, 0.2904], ["P", 0.402, 0.413, 0.0259], ["O", 0.4043, 0.1566, 0.6211], ["O", 0.2426, 0.0734, 0.5193], ["O", 0.4849, 0.9156, 0.113], ["O", 0.1949, 0.2406, 0.2549], ["O", 0.9443, 0.7995, 0.5336], ["O", 0.134, 0.5142, 0.5657], ["O", 0.1773, 0.7327, 0.1872], ["O", 0.6937, 0.9431, 0.2254], ["O", 0.496, 0.7215, 0.9499], ["O", 0.0189, 0.4822, 0.7264], ["O", 0.4014, 0.6135, 0.6742], ["O", 0.8244, 0.5837, 0.7924], ["O", 0.013, 0.7215, 0.045], ["O", 0.8194, 0.7347, 0.1231], ["Nb", 0.8741, 0.454, 0.7912], ["Nb", 0.0807, 0.0913, 0.5667], ["O", 0.4348, 0.99, 0.5002], ["O", 0.5131, 0.8233, 0.6174], ["O", 0.6077, 0.0382, 0.6451], ["O", 0.5195, 0.4365, 0.7452], ["Nb", 0.3769, 0.4903, 0.7729], ["O", 0.0715, 0.4122, 0.3967], ["Nb", 0.4472, 0.7553, 0.0782], ["Nb", 0.1028, 0.8379, 0.7461], ["O", 0.8863, 0.3048, 0.3049], ["Nb", 0.2498, 0.7369, 0.3318], ["O", 0.4484, 0.3461, 0.5195], ["O", 0.1278, 0.9551, 0.1201], ["O", 0.6328, 0.8034, 0.3956], ["O", 0.9073, 0.5481, 0.0898], ["Nb", 0.6381, 0.5487, 0.1981], ["O", 0.3301, 0.0424, 0.1916], ["O", 0.9483, 0.5745, 0.4727], ["O", 0.7207, 0.1464, 0.2659], ["P", 0.455, 0.2893, 0.4069], ["O", 0.8406, 0.3552, 0.0716]]}, "structure_after_r2scan": {"lattice_angstrom": [[11.95, 0.107, -0.511], [0.107, 11.897, -0.297], [-0.511, -0.297, 12.169]], "sites_fractional": [["Nb", 0.169, 0.1224, 0.1387], ["O", 0.9379, 0.8856, 0.7146], ["O", 0.7745, 0.3634, 0.8817], ["Nb", 0.0514, 0.2633, 0.3015], ["O", 0.5202, 0.5494, 0.289], ["O", 0.645, 0.3094, 0.6445], ["O", 0.9314, 0.0158, 0.5549], ["O", 0.7221, 0.4102, 0.484], ["O", 0.3904, 0.3677, 0.3292], ["O", 0.3668, 0.625, 0.1248], ["O", 0.5063, 0.2227, 0.811], ["O", 0.3305, 0.8663, 0.3257], ["O", 0.9872, 0.6689, 0.2339], ["O", 0.7641, 0.8936, 0.5753], ["P", 0.8911, 0.9039, 0.5953], ["Nb", 0.3753, 0.5002, 0.2381], ["O", 0.6639, 0.2677, 0.0166], ["O", 0.5852, 0.689, 0.1312], ["Nb", 0.6971, 0.7726, 0.2479], ["P", 0.1203, 0.5661, 0.7043], ["O", 0.6843, 0.4777, 0.0341], ["Nb", 0.4852, 0.3143, 0.6868], ["P", 0.3657, 0.107, 0.5178], ["O", 0.3627, 0.4422, 0.9315], ["O", 0.0933, 0.8314, 0.3767], ["O", 0.6825, 0.3867, 0.2485], ["O", 0.1283, 0.6292, 0.4206], ["P", 0.0701, 0.5277, 0.4603], ["O", 0.1274, 0.9794, 0.6693], ["O", 0.2341, 0.5683, 0.7664], ["O", 0.1085, 0.8612, 0.8872], ["O", 0.5255, 0.0662, 0.2265], ["Nb", 0.3847, 0.766, 0.6372], ["Nb", 0.1458, 0.8202, 0.0544], ["O", 0.3523, 0.3923, 0.7071], ["O", 0.6548, 0.0612, 0.8942], ["O", 0.6356, 0.0137, 0.4031], ["O", 0.0354, 0.3954, 0.1681], ["O", 0.4196, 0.258, 0.0172], ["P", 0.6466, 0.0369, 0.2842], ["Nb", 0.7425, 0.2896, 0.3584], ["O", 0.99, 0.4114, 0.9559], ["Nb", 0.6019, 0.9523, 0.5499], ["P", 0.9565, 0.4252, 0.0737], ["P", 0.746, 0.3301, 0.5803], ["O", 0.2945, 0.4044, 0.1154], ["O", 0.0522, 0.1703, 0.4199], ["Nb", 0.5596, 0.1557, 0.941], ["O", 0.2922, 0.8031, 0.0073], ["O", 0.5671, 0.2568, 0.3819], ["P", 0.7369, 0.3667, 0.9974], ["P", 0.4442, 0.006, 0.1306], ["Nb", 0.9743, 0.7325, 0.3893], ["P", 0.9288, 0.678, 0.1178], ["O", 0.8399, 0.3756, 0.665], ["O", 0.843, 0.7987, 0.3339], ["O", 0.2709, 0.8159, 0.7251], ["O", 0.3125, 0.7461, 0.5031], ["O", 0.4871, 0.4404, 0.1091], ["O", 0.3772, 0.1883, 0.4186], ["O", 0.0719, 0.2104, 0.6505], ["O", 0.0733, 0.6859, 0.694], ["O", 0.015, 0.1581, 0.187], ["O", 0.1647, 0.187, 0.0178], ["O", 0.2981, 0.6017, 0.3162], ["O", 0.4802, 0.0433, 0.0211], ["O", 0.7819, 0.2237, 0.514], ["O", 0.7421, 0.6071, 0.263], ["P", 0.3895, 0.3789, 0.0372], ["O", 0.4058, 0.1734, 0.623], ["O", 0.2429, 0.0781, 0.5157], ["O", 0.4658, 0.8801, 0.1342], ["O", 0.1985, 0.2362, 0.2608], ["O", 0.9495, 0.8062, 0.5318], ["O", 0.1249, 0.5108, 0.5834], ["O", 0.1846, 0.7533, 0.1846], ["O", 0.6918, 0.9386, 0.2152], ["O", 0.4479, 0.6519, 0.914], ["O", 0.0412, 0.4898, 0.7563], ["O", 0.4283, 0.6258, 0.6849], ["O", 0.8392, 0.5734, 0.8231], ["O", 0.0094, 0.72, 0.037], ["O", 0.8198, 0.7404, 0.1123], ["Nb", 0.8977, 0.4447, 0.8088], ["Nb", 0.0809, 0.0973, 0.562], ["O", 0.439, 0.0045, 0.498], ["O", 0.519, 0.8456, 0.6285], ["O", 0.6206, 0.0632, 0.6401], ["O", 0.5386, 0.4493, 0.7854], ["Nb", 0.405, 0.5242, 0.8025], ["O", 0.0861, 0.416, 0.4009], ["Nb", 0.4329, 0.7253, 0.0505], ["Nb", 0.1074, 0.849, 0.741], ["O", 0.8845, 0.3039, 0.3248], ["Nb", 0.2397, 0.7616, 0.344], ["O", 0.4573, 0.3576, 0.5267], ["O", 0.117, 0.9624, 0.1052], ["O", 0.6164, 0.7873, 0.3585], ["O", 0.9058, 0.5485, 0.0815], ["Nb", 0.6332, 0.5238, 0.1881], ["O", 0.3285, 0.0479, 0.153], ["O", 0.9488, 0.5754, 0.4565], ["O", 0.72, 0.1395, 0.2777], ["P", 0.4544, 0.2957, 0.4145], ["O", 0.8476, 0.3506, 0.0785]]}, "run_times": ["r²SCAN and HSE06 on the channel's crystal in our DFT code (4 atoms): 11 s on 16 vCPUs (Intel Xeon).", "melt and quench of the insulator on the channel with PET-MAD, 10 runs (282 atoms): 1,297 to 1,551 s each on 16 vCPUs (AMD EPYC).", "r²SCAN relaxation of the stack in our DFT code, 10 runs (372 atoms): 467 to 1,531 s each on 16 vCPUs (Intel Xeon).", "melt, quench and vibrations of the glass with PET-MAD, on its energy's gradient, 6 runs (105 atoms): 3,586 to 3,912 s each on 4 vCPUs (AMD EPYC).", "r²SCAN relaxation of the glass in our DFT code, 6 runs (105 atoms): 313 to 820 s each on 16 vCPUs (AMD EPYC, Intel Xeon).", "levels of the glass in our DFT code, once with HSE06 and twice with dielectric-dependent PBE0, 6 runs (105 atoms): 269 to 720 s each on 16 vCPUs (AMD EPYC, Intel Xeon)."]}